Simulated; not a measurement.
{"material": "amorphous Al₀.₈Sm₀.₂O₁.₅ on GaN", "family": "amorphous insulators on GaN and silicon carbide", "design": {"channel": "GaN", "host": "Al", "guest": "Sm", "share": 0.2, "nitrogen": 0}, "what": "one cell of amorphous Al₀.₈Sm₀.₂O₁.₅", "formula": "Al37Sm9O69", "method": "Quenched from the melt with the learned potential PET-MAD, which also gave the vibrations, and relaxed with its cell in r²SCAN (our DFT code). The gap with vibrations is from one snapshot, so its difference from the gap at rest is noisy. A gap is at Γ. It passes over one filled level for every 20 anions, and up to as many empty ones that are spread over fewer than ten atoms. Our DFT code is version 0.2.0, and VASP is version 6.6.1, in our patched build r10. PET-MAD gives forces in two ways, as the gradient of its energy and by a quicker direct prediction, which needn't agree with it. This cell was quenched with the gradient, and the glasses in the method's own check against measurements with the direct forces. The optical permittivity is from r²SCAN in VASP.", "check_against_measurements": {"summary": "Barriers for holes were compared with 18 photoemission values from three groups, mostly of simple oxides on GaN. A change of insulator within one group's values was 0.63 eV off, against 1.03 eV for predicting no change, but among the metal oxides alone it was hardly better than predicting no change. Barriers for electrons failed the same check (1.6 eV off, no better than no change), and oxynitrides, the interface's own dipole and the other properties are unchecked.", "properties": {"barrier for holes": {"bar": "missed, with an error in a change of 0.63 eV, where 0.5 was allowed and predicting no change gives 1.03", "least_change_taken_as_resolved": "0.65 eV"}}, "failed": {"barrier for electrons": "an error in a change of 1.63 eV, against a bar of 0.50 and 1.60 for predicting no change"}}, "known_limit": "Against 12 measured cases on GaN and SiC, ten of this method's conduction edges were within about 0.8 eV, as often high as low. MgO's was about 3 eV too low, and that of an oxide of Al and Ti 1.5 eV too high. So a change in the barrier for electrons between insulators was no better than predicting none. Where our DFT code holds a lanthanide's 4f shell in the core, it uses pslibrary's PAW files with an added f projector. That projector was set by agreement with VASP, so a repeat in VASP isn't wholly independent.", "caveats": ["The learned potential treated Sm as Y. DFT has Sm with its 4f shell in the core, so the edges leave out any 4f levels.", "By our own rule, a cell is partly crystallised if its cations' strongest Bragg peak is over half a perfect crystal's. Glassy ones have 0.15 to 0.4 of it, and some lie between.", "The hybrid's gaps of these glasses can miss those of real films by about 2 eV either way. Silica's is 9.9 eV against a measured 8.9 (Afanas'ev and Stesmans, 2000), and MgO's barriers on GaN are 2.3 eV for holes and 0.1 for electrons, against a measured 1.2 and 2.8 (Supardan and colleagues, 2019)."], "quench_ps": 13.8, "partly_crystallised": false, "density_g_cm3": 4.034, "optical_permittivity_zz": 2.956, "gap_ev": {"r2scan": 4.37, "hse06": 5.43, "dielectric_dependent_pbe0": 7.025, "dielectric_dependent_pbe0_with_vibrations": 6.781}, "cations": {"Al": {"anions_around": 4.432, "median_bond_angstrom": 1.798}, "Sm": {"anions_around": 6.778, "median_bond_angstrom": 2.382}}, "largest_force_left_ev_angstrom": 0.039, "structure_from_learned_potential": {"lattice_angstrom": [[11.153, 0.0, 0.0], [0.0, 11.153, 0.0], [0.0, 0.0, 11.153]], "sites_fractional": [["O", 0.166, 0.6968, 0.0085], ["O", 0.791, 0.7906, 0.8753], ["O", 0.5359, 0.6854, 0.9497], ["O", 0.1432, 0.1014, 0.6106], ["Al", 0.4699, 0.5948, 0.345], ["O", 0.4556, 0.7295, 0.4323], ["O", 0.4067, 0.3227, 0.8592], ["Al", 0.3286, 0.0802, 0.408], ["Al", 0.8218, 0.5193, 0.9507], ["Al", 0.3237, 0.7165, 0.7158], ["O", 0.0868, 0.4635, 0.8602], ["Al", 0.215, 0.5085, 0.424], ["Al", 0.3129, 0.2422, 0.9613], ["O", 0.5743, 0.9468, 0.0799], ["Al", 0.538, 0.1109, 0.0381], ["O", 0.4111, 0.1991, 0.0817], ["Al", 0.7453, 0.995, 0.6587], ["Al", 0.5282, 0.6166, 0.8034], ["Al", 0.1899, 0.9518, 0.6171], ["Al", 0.9565, 0.4536, 0.5635], ["O", 0.9367, 0.7178, 0.6686], ["O", 0.8301, 0.5426, 0.8004], ["O", 0.0074, 0.2478, 0.8891], ["O", 0.2535, 0.8868, 0.7537], ["Al", 0.2734, 0.1842, 0.6451], ["Al", 0.0669, 0.2832, 0.035], ["O", 0.2958, 0.9471, 0.4975], ["O", 0.6908, 0.0434, 0.7981], ["O", 0.3805, 0.5657, 0.7542], ["O", 0.0685, 0.1367, 0.0923], ["O", 0.3273, 0.2115, 0.4992], ["Al", 0.4537, 0.3723, 0.4798], ["O", 0.4648, 0.0308, 0.3484], ["Sm", 0.1273, 0.7499, 0.1982], ["Sm", 0.7567, 0.4951, 0.391], ["O", 0.3678, 0.0889, 0.7157], ["Al", 0.7984, 0.695, 0.745], ["Al", 0.3297, 0.0065, 0.8505], ["O", 0.4935, 0.2927, 0.3388], ["O", 0.1544, 0.6916, 0.7836], ["O", 0.4965, 0.448, 0.075], ["O", 0.5588, 0.5038, 0.4398], ["O", 0.0072, 0.3254, 0.6357], ["O", 0.2296, 0.3159, 0.719], ["Al", 0.0853, 0.0767, 0.2376], ["Sm", 0.5493, 0.174, 0.7426], ["O", 0.2289, 0.1168, 0.9157], ["O", 0.2742, 0.911, 0.975], ["O", 0.6426, 0.8836, 0.3773], ["O", 0.4741, 0.7703, 0.7402], ["Sm", 0.338, 0.3443, 0.2104], ["Al", 0.0278, 0.4587, 0.2851], ["Al", 0.5354, 0.3678, 0.9448], ["Sm", 0.8073, 0.197, 0.8868], ["O", 0.6513, 0.1291, 0.1581], ["Sm", 0.0895, 0.2381, 0.4633], ["O", 0.8184, 0.3695, 0.9985], ["O", 0.6099, 0.2272, 0.9448], ["O", 0.0736, 0.8547, 0.5731], ["O", 0.4876, 0.3389, 0.633], ["Al", 0.8392, 0.3921, 0.1517], ["Al", 0.0802, 0.6006, 0.9194], ["O", 0.9414, 0.6149, 0.0037], ["Al", 0.8463, 0.669, 0.1329], ["O", 0.1659, 0.3727, 0.3432], ["O", 0.7286, 0.3496, 0.2514], ["O", 0.343, 0.5141, 0.3161], ["O", 0.1204, 0.942, 0.1681], ["O", 0.9014, 0.9757, 0.7426], ["O", 0.5283, 0.6552, 0.2129], ["O", 0.2955, 0.8045, 0.2908], ["O", 0.7615, 0.6907, 0.4045], ["O", 0.7014, 0.1427, 0.3925], ["Al", 0.7915, 0.8139, 0.3024], ["Al", 0.5678, 0.5913, 0.0739], ["Al", 0.3588, 0.4153, 0.7009], ["Al", 0.078, 0.3352, 0.7759], ["O", 0.934, 0.7576, 0.2341], ["O", 0.2172, 0.3336, 0.0471], ["Al", 0.8909, 0.9161, 0.891], ["Al", 0.8425, 0.0666, 0.3852], ["O", 0.8245, 0.9704, 0.2645], ["Al", 0.5981, 0.0261, 0.4329], ["O", 0.0471, 0.9079, 0.9275], ["Al", 0.922, 0.8746, 0.619], ["O", 0.7307, 0.7973, 0.1528], ["O", 0.2124, 0.1273, 0.3153], ["O", 0.7485, 0.8329, 0.6483], ["Al", 0.1437, 0.0098, 0.0196], ["Sm", 0.597, 0.8722, 0.8914], ["O", 0.6014, 0.4727, 0.8458], ["Al", 0.734, 0.9751, 0.1304], ["O", 0.8792, 0.5302, 0.227], ["O", 0.6058, 0.0364, 0.5872], ["Sm", 0.6221, 0.7392, 0.5339], ["O", 0.8179, 0.0078, 0.9989], ["O", 0.2553, 0.7153, 0.57], ["O", 0.0835, 0.5517, 0.5534], ["O", 0.654, 0.6219, 0.6949], ["Al", 0.6309, 0.2309, 0.2776], ["O", 0.9963, 0.357, 0.1586], ["O", 0.9469, 0.4005, 0.4127], ["O", 0.7258, 0.5762, 0.0639], ["Al", 0.092, 0.6943, 0.625], ["Al", 0.1754, 0.8149, 0.8957], ["Al", 0.7176, 0.4535, 0.7198], ["O", 0.7276, 0.2947, 0.7393], ["O", 0.8509, 0.9907, 0.5235], ["O", 0.4774, 0.0365, 0.9009], ["Sm", 0.4919, 0.8506, 0.2372], ["O", 0.1166, 0.5883, 0.3166], ["O", 0.8014, 0.4769, 0.5805], ["O", 0.9794, 0.1296, 0.3459], ["O", 0.3206, 0.4539, 0.5363], ["Al", 0.3134, 0.7981, 0.4454]]}, "structure_after_r2scan": {"lattice_angstrom": [[11.279, 0.045, 0.356], [0.045, 11.352, 0.018], [0.356, 0.018, 11.119]], "sites_fractional": [["O", 0.1723, 0.6949, 0.995], ["O", 0.8029, 0.7904, 0.8826], ["O", 0.5332, 0.682, 0.9457], ["O", 0.1401, 0.094, 0.6306], ["Al", 0.4679, 0.6013, 0.3447], ["O", 0.453, 0.7367, 0.4258], ["O", 0.4094, 0.3129, 0.8631], ["Al", 0.3259, 0.0765, 0.4065], ["Al", 0.8326, 0.5249, 0.9541], ["Al", 0.3169, 0.7044, 0.7072], ["O", 0.0865, 0.4708, 0.8538], ["Al", 0.2111, 0.5079, 0.4254], ["Al", 0.3165, 0.2314, 0.967], ["O", 0.5848, 0.9547, 0.0708], ["Al", 0.5424, 0.1115, 0.0377], ["O", 0.4106, 0.1913, 0.0849], ["Al", 0.7436, 0.9891, 0.6592], ["Al", 0.5188, 0.6129, 0.8011], ["Al", 0.1939, 0.95, 0.6232], ["Al", 0.9582, 0.4534, 0.567], ["O", 0.9271, 0.726, 0.6515], ["O", 0.8268, 0.5506, 0.8043], ["O", 0.0176, 0.2514, 0.8971], ["O", 0.2562, 0.8817, 0.7514], ["Al", 0.2698, 0.1766, 0.6516], ["Al", 0.073, 0.2767, 0.0414], ["O", 0.2963, 0.944, 0.4959], ["O", 0.6986, 0.0567, 0.794], ["O", 0.3728, 0.5583, 0.7524], ["O", 0.0688, 0.1332, 0.0988], ["O", 0.3087, 0.202, 0.4991], ["Al", 0.4555, 0.3854, 0.4748], ["O", 0.468, 0.0369, 0.3509], ["Sm", 0.1286, 0.7446, 0.1928], ["Sm", 0.7563, 0.5012, 0.3981], ["O", 0.3686, 0.0842, 0.7128], ["Al", 0.7951, 0.7005, 0.748], ["Al", 0.3334, 0.0039, 0.8501], ["O", 0.4988, 0.2972, 0.3423], ["O", 0.1433, 0.6949, 0.7758], ["O", 0.4967, 0.4481, 0.0746], ["O", 0.5516, 0.5133, 0.4402], ["O", 0.0092, 0.3317, 0.6457], ["O", 0.2318, 0.3101, 0.7244], ["Al", 0.0877, 0.0714, 0.2421], ["Sm", 0.551, 0.1801, 0.7394], ["O", 0.2325, 0.1126, 0.9203], ["O", 0.2712, 0.9078, 0.9712], ["O", 0.6419, 0.8892, 0.3768], ["O", 0.4631, 0.7562, 0.7304], ["Sm", 0.343, 0.3473, 0.2112], ["Al", 0.0312, 0.4537, 0.2865], ["Al", 0.5309, 0.3659, 0.9431], ["Sm", 0.813, 0.2041, 0.8819], ["O", 0.6519, 0.1308, 0.1587], ["Sm", 0.0925, 0.2319, 0.4704], ["O", 0.8253, 0.378, 0.0023], ["O", 0.6106, 0.2305, 0.9469], ["O", 0.0845, 0.8546, 0.5716], ["O", 0.4807, 0.3387, 0.6233], ["Al", 0.846, 0.3923, 0.1553], ["Al", 0.083, 0.6053, 0.9125], ["O", 0.9459, 0.6198, 0.0031], ["Al", 0.8431, 0.6723, 0.133], ["O", 0.1692, 0.3725, 0.3441], ["O", 0.7355, 0.3456, 0.2579], ["O", 0.3439, 0.5207, 0.3214], ["O", 0.1166, 0.9394, 0.1688], ["O", 0.9032, 0.9691, 0.7368], ["O", 0.5281, 0.6532, 0.2078], ["O", 0.2927, 0.8038, 0.2877], ["O", 0.7555, 0.6984, 0.4063], ["O", 0.7011, 0.1397, 0.3948], ["Al", 0.788, 0.8195, 0.3023], ["Al", 0.569, 0.5889, 0.0679], ["Al", 0.3519, 0.4128, 0.694], ["Al", 0.0821, 0.3398, 0.7807], ["O", 0.9276, 0.7577, 0.2309], ["O", 0.2197, 0.327, 0.0494], ["Al", 0.8963, 0.9162, 0.8891], ["Al", 0.84, 0.0613, 0.3832], ["O", 0.825, 0.9736, 0.2586], ["Al", 0.5941, 0.0272, 0.4346], ["O", 0.0492, 0.9107, 0.9251], ["Al", 0.9351, 0.8799, 0.6115], ["O", 0.7274, 0.8038, 0.1564], ["O", 0.2129, 0.1167, 0.3143], ["O", 0.7193, 0.8362, 0.6821], ["Al", 0.1415, 0.007, 0.0203], ["Sm", 0.6013, 0.8699, 0.879], ["O", 0.5895, 0.4718, 0.841], ["Al", 0.7376, 0.9803, 0.1268], ["O", 0.8795, 0.5304, 0.2239], ["O", 0.606, 0.0249, 0.5891], ["Sm", 0.6088, 0.7531, 0.5443], ["O", 0.8247, 0.0134, 0.9938], ["O", 0.2531, 0.7075, 0.5633], ["O", 0.082, 0.5522, 0.5524], ["O", 0.6551, 0.6233, 0.6993], ["Al", 0.6361, 0.2305, 0.2807], ["O", 0.999, 0.3541, 0.1635], ["O", 0.9494, 0.3997, 0.4176], ["O", 0.7268, 0.5847, 0.062], ["Al", 0.0882, 0.694, 0.6202], ["Al", 0.1763, 0.8171, 0.89], ["Al", 0.7189, 0.463, 0.7266], ["O", 0.7297, 0.3066, 0.7381], ["O", 0.8461, 0.9733, 0.5188], ["O", 0.4774, 0.0371, 0.899], ["Sm", 0.5006, 0.8513, 0.2323], ["O", 0.1146, 0.5815, 0.3146], ["O", 0.807, 0.4841, 0.5869], ["O", 0.9803, 0.12, 0.356], ["O", 0.3135, 0.4497, 0.5357], ["Al", 0.3088, 0.7979, 0.4406]]}, "run_times": ["r²SCAN and HSE06 on the channel's crystal in our DFT code (4 atoms): 11 s on 16 vCPUs (Intel Xeon).", "melt and quench of the insulator on the channel with PET-MAD, 10 runs (302 atoms): 1,147 to 1,619 s each on 16 vCPUs (AMD EPYC, Intel Xeon).", "r²SCAN relaxation of the stack in our DFT code, 10 runs (392 atoms): 365 to 788 s each on 16 vCPUs (AMD EPYC, Intel Xeon).", "melt, quench and vibrations of the glass with PET-MAD, on its energy's gradient, 6 runs (115 atoms): 4,555 to 4,854 s each on 4 vCPUs (AMD EPYC).", "r²SCAN relaxation of the glass in our DFT code, 6 runs (115 atoms): 81 to 290 s each on 16 vCPUs (AMD EPYC, Intel Xeon).", "levels of the glass in our DFT code, once with HSE06 and twice with dielectric-dependent PBE0, 6 runs (115 atoms): 168 to 233 s each on 16 vCPUs (AMD EPYC)."]}